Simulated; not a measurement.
{"formula": "LaCo4B4", "space_group": "P4_2/n", "property": "surface energy and work function", "of": {"face": "(1 0 0)", "terminations": ["Co, with Co at 0.19 Å and B at 0.32 Å beneath it as cut", "La, with Co at 0.82 Å beneath it as cut"]}, "method": {"name": "r²SCAN on a slab", "program": "dft", "known_error": "In our r²SCAN tests, work functions were 0.2 eV too low on average and up to 0.7 (37 faces of 16 crystals), and five elements' mean surface energies within 21% of measurement; compounds' are untested."}, "notes": ["The slab has no spin, so any moment that Co would take up at the face is left out.", "The surface stress is rough: in our test on one face of a metal, it went from 0.8 to 1.9 N/m with the mesh and the thickness.", "The cut breaks 22.5 Co–Co (2.59 to 2.63 Å), 22.5 La–B (2.82 to 3.30 Å), 15.0 Co–B (2.01 to 2.47 Å) and 15.0 La–Co (2.93 to 3.05 Å) bonds per nm², for the two new faces together.", "The slab's two sides differ, so its energy and stress are their means, and any pair of numbers is in the order of the terminations.", "The slab is bare and stoichiometric. A learned potential (PET-OMat) chose its cut and starting positions, from which r²SCAN relaxed it, with its middle held. A reconstruction may have been missed, and no other thickness was tried.", "The remaining notes are on the crystal's structure and ground state.", "r²SCAN puts the magnetic metals Cr, Fe and Co too low in energy beside many of their compounds, so one that has been made can seem unstable, most of all where that element is among its competing phases."], "values": {"mean_surface_energy_J_per_m2": 1.97, "work_function_eV": [5.38, 2.08], "mean_tensile_surface_stress_averaged_over_directions_N_per_m": 0.8, "outer_atoms_move_out_from_slab_middle_A": [{"Co": -0.42}, {"La": -0.05}]}, "structure": {"origin_choice": 2, "cell": {"a": 7.09, "c": 3.765}, "sites": [["La", "2a", 0.25, 0.25, 0.25], ["Co", "8g", 0.1082, 0.6347, 0.1448], ["B", "8g", 0.0468, 0.911, 0.147]], "relaxed_in": "r²SCAN", "starting_structure": "a calculated one from the Materials Project", "slab": {"atoms": 36, "thickness_A": 14.2, "surface_cell": {"a": 3.77, "b": 7.09, "gamma": 90.0}}}, "ground_state": {"method": "r²SCAN", "program": "dft", "energy_above_hull_meV_per_atom": 24, "magnetic_order": "none"}, "notes_on_the_results": {"notes": ["Another cut of this face gives 1.77 J/m²."]}, "run_times": {"this_property": ["The learned potential PET-OMat, first guess at the structure, which DFT may not use (18 atoms): 8 s on 4 vCPUs (AMD EPYC).", "The learned potential PET-OMat, screening and relaxations of candidate slabs, 3 runs (at most 112 atoms): from 66 s (1 face) to 4.4 min (13 faces) on 16 vCPUs (AMD EPYC), summing to 7.0 min.", "r²SCAN relaxation in a fixed cell, 4 runs (cell with vacuum): from 88 s (36 atoms, 60 k-points, 6 steps) to 1.9 min (72 atoms, 30 k-points, 6 steps) on 16 vCPUs (AMD EPYC), summing to 6.9 min.", "r²SCAN single point, 8 runs: from 34 s (18 atoms, 1,305 k-points) to 2.5 min (72 atoms, 64 k-points, cell with vacuum) on 16 vCPUs (AMD EPYC), summing to 12 min.", "Together these used 7.0 vCPU-hours.", "These runs were for 4 cuts of its faces together."]}}